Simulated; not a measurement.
{"formula": "ZrPd5Zn4", "space_group": "P4/mmm", "property": "electric field gradients and quadrupole couplings", "method": {"name": "r²SCAN", "program": "our DFT code", "known_error": "In our tests on 74 crystals, none a known magnet or with a U, 83 quadrupole couplings lay typically 10% from the measured ones, but small ones can be far off, and in four salts with nearly degenerate d orbitals Fe's Mössbauer splittings were mostly 1.6 to 3 times too large."}, "notes": ["The gradients are for atoms at rest. Vzz is the tensor's principal value of largest size. A coupling is the size of eQVzz/h, for the isotope's tabulated quadrupole moment Q (Stone, IAEA, INDC(NDS)-0833, 2021). A site's number counts its element's sites in the structure's order.", "The gradients are those of the magnetic state, whose order, uneven filling of the orbitals or slight distortion can give a site a gradient or an asymmetry that the structure's symmetry forbids. Where it makes a site's atoms differ, the largest is given. An NQR line leaves out the hyperfine field of that order, which would split it."], "caution": "Some of these results are doubtful; see the notes after them.", "values": {"sites": {"Zr": {"Vzz_1e21_V_per_m2": -5.35, "asymmetry": 0.0, "isotope": "91Zr", "quadrupole_coupling_size_MHz": 22.8, "highest_NQR_line_MHz": 6.83}, "Pd1": {"Vzz_1e21_V_per_m2": -0.65, "asymmetry": 0.0, "isotope": "105Pd", "quadrupole_coupling_size_MHz": 10.3, "highest_NQR_line_MHz": 3.1}, "Pd2": {"Vzz_1e21_V_per_m2": -2.1, "asymmetry": 0.0, "isotope": "105Pd", "quadrupole_coupling_size_MHz": 33.5, "highest_NQR_line_MHz": 10.1}, "Pd3": {"Vzz_1e21_V_per_m2": -1.18, "asymmetry": 0.0, "isotope": "105Pd", "quadrupole_coupling_size_MHz": 18.9, "highest_NQR_line_MHz": 5.66}, "Zn1": {"Vzz_1e21_V_per_m2": -0.27, "asymmetry": 0.0, "Vzz_axis": "along c", "isotope": "67Zn", "quadrupole_coupling_size_MHz": 0.799, "highest_NQR_line_MHz": 0.24}, "Zn2": {"Vzz_1e21_V_per_m2": 0.54, "asymmetry": 0.0, "Vzz_axis": "along c", "isotope": "67Zn", "quadrupole_coupling_size_MHz": 1.61, "highest_NQR_line_MHz": 0.482}}}, "structure": {"cell": {"a": 3.033, "c": 16.045}, "sites": [["Zr", "1a", 0, 0, 0], ["Pd", "1d", 0.5, 0.5, 0.5], ["Pd", "2h", 0.5, 0.5, 0.1225], ["Pd", "2h", 0.5, 0.5, 0.3124], ["Zn", "2g", 0, 0, 0.2167], ["Zn", "2g", 0, 0, 0.4059]], "relaxed_in": "r²SCAN", "starting_structure": "a calculated one from the Alexandria database"}, "ground_state": {"method": "r²SCAN", "program": "our DFT code", "energy_above_hull_meV_per_atom": 35, "magnetic_order": "antiferromagnetic", "kind_of_order_is_decided_in_this_method": false}, "notes_on_the_results": {"notes": ["At Zn1, a coarser mesh of k-points changes the gradient by 6%.", "At Zn2, a coarser mesh of k-points changes the gradient by 7%.", "The gradient at Pd1, Pd2 and Pd3 is what is left of large parts that cancel. In our repeats of gradients over 0.3 × 10²¹ V/m² that passed our other checks, our DFT code's and VASP's sizes differed by over a quarter at 3 of 36 sites of Pd and 12 of 55 of Pt.", "At Zr, Pd1, Pd2 and Pd3, a coarser mesh of k-points may change the gradient by up to a quarter, or by 0.04 × 10²¹ V/m² where it is small.", "The remaining notes are on the crystal's structure and ground state.", "The magnetic order is undecided, since the lowest states are too close to rank with confidence. DFT often gives a metal weak moments that the real one lacks, so this one's may not be real."]}, "run_times": {"this_property": ["Our DFT code, r²SCAN single point with electric field gradients, 2 runs (20 atoms, spin-polarised): 38 s (288 k-points) and 78 s (648 k-points) on 16 vCPUs (AMD EPYC)."]}}